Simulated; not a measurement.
{"formula": "Rb6HgS4", "space_group": "P6_3mc", "property": "relaxed structure and formation energy", "method": {"name": "r²SCAN+rVV10", "program": "dft", "known_error": "On compounds with a large volume per atom in our tests, it missed measured formation enthalpies by 0.06 eV per atom and volumes by 1.7% on average. Its competing phases and elements may have used one too. Put on one zero, their energies agreed within 0.13 meV per atom in nine of ten, but about one magnetic run in fifty ended in another state."}, "notes": ["A learned potential took the relaxation's first steps, and DFT finished it. No distortion of lower symmetry was looked for, except any that an order of spins or orbitals brings, so the crystal may be unstable against one.", "The values with spin–orbit coupling rest on a further run, with no atom moved. All the others leave it out.", "The hull is built from a list of measured and predicted phases of these elements, in the same method. Most of those were relaxed by a learned potential and then loosely by DFT, which in a few left the potential's cell as it was.", "A label such as Rb1 counts that element's sites, in the structure's order.", "Our list of phases has no other structure of this formula, so none was compared.", "The gap in r²SCAN+rVV10 is typically 20 to 30% too narrow, by our tests."], "structure": {"cell": {"a": 10.343, "c": 7.876}, "sites": [["Rb", "6c", 0.1488, 0.8512, 0], ["Rb", "6c", 0.4732, 0.5268, 0.3212], ["Hg", "2b", "1/3", "2/3", 0.6987], ["S", "2b", "1/3", "2/3", 0.0344], ["S", "6c", 0.1937, 0.8063, 0.5999]], "relaxed_in": "r²SCAN+rVV10", "before_relaxation": {"source": "a calculated one from the Materials Project", "space_group": "P6_3mc", "cell": {"a": 10.401, "c": 8.037}, "sites": [["Rb", "6c", 0.1486, 0.8514, 0], ["Rb", "6c", 0.4714, 0.5286, 0.3277], ["Hg", "2b", "1/3", "2/3", 0.7065], ["S", "2b", "1/3", "2/3", 0.038], ["S", "6c", 0.1938, 0.8062, 0.6068]]}}, "values": {"formation_energy_eV_per_atom": -1.155, "energy_above_hull_meV_per_atom": 0, "cohesive_energy_eV_per_atom": 2.79, "band_gap_eV": 1.89, "gap_is_direct": true, "least_direct_gap_eV": 1.89, "density_g_per_cm3": 3.83, "volume_Å3_per_atom": 33.16, "magnetic_order": "none", "formation_energy_with_spin_orbit_eV_per_atom": -1.158, "band_gap_with_spin_orbit_eV": 1.87, "least_direct_gap_with_spin_orbit_eV": 1.87, "dimensions_of_bonding": 3, "is_polar": true, "nearest_neighbours_Å": {"Hg–S": 2.62, "Rb–S": 3.24}, "neighbours": {"Rb1": "4 S (2 at 3.24, 1 at 3.25 and 1 at 3.32 Å) [RbS₄, with angles of 80, 105, 108 and 136°]", "Rb2": "6 S at 3.33 to 3.85 Å, 1 Hg at 3.60 Å and 2 Rb at 3.67 Å [RbS₆ octahedron, uneven bonds, angles 70 to 99°]", "Hg": "4 S (3 at 2.62 and 1 at 2.64 Å) [HgS₄ tetrahedron]", "S1": "1 Hg at 2.64 Å and 9 Rb (3 at 3.32, 3 at 3.37 and 3 at 3.85 Å)", "S2": "1 Hg at 2.62 Å and 7 Rb at 3.24 to 3.56 Å"}, "lowest_mixture_of_other_formulas": [{"formula": "Rb2S", "space_group": "Fm-3m", "share_of_atoms": 0.545, "formation_energy_eV_per_atom": -1.227, "structure_is_from": "the Materials Project"}, {"formula": "Rb2HgS2", "space_group": "Pbam", "share_of_atoms": 0.455, "formation_energy_eV_per_atom": -1.011, "structure_is_from": "our own calculations"}], "energy_above_that_mixture_meV_per_atom": -26}, "measured": ["Measured: density 3.8 g/cm³ (hexagonal)."], "notes_on_the_results": {"notes": ["The formation energy is relative to bcc Rb, solid Hg and orthorhombic S₈.", "The relaxed crystal is itself among the listed phases, one from the Materials Project, and the Materials Project or the COD lists a sample in its space group.", "No moments survive from a start with parallel spins.", "The band gap is direct, at Γ."]}, "run_times": {"relaxation_and_ground_state": ["The learned potential PET-MAD, first guess at the structure, which DFT may not use (22 atoms): 13 s on 4 vCPUs (Intel Xeon).", "r²SCAN+rVV10 single point, 2 runs (22 atoms): 16 s (3×3×3 k-mesh, spin-polarised) and 17 s (80 k-points) on 16 vCPUs (AMD EPYC).", "r²SCAN+rVV10 single point (22 atoms, 12 k-points): 16 s on 4 vCPUs (AMD EPYC).", "r²SCAN+rVV10 relaxation (22 atoms, 3×3×3 k-mesh, 5 steps): 11 s on 16 vCPUs (AMD EPYC).", "r²SCAN+rVV10 single point with band energies (22 atoms, 3×3×3 k-mesh, bands at 24 k-points): 19 s on 16 vCPUs (AMD EPYC).", "r²SCAN+rVV10 single point with band energies (22 atoms, 3×3×3 k-mesh, bands at 4 k-points): 31 s on 4 vCPUs (AMD EPYC).", "r²SCAN+rVV10+SOC single point with band energies (22 atoms, 12 k-points, bands at 11 k-points): 62 s on 16 vCPUs (AMD EPYC).", "Together these used 37 vCPU-minutes."]}}